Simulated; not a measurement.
{"formula": "K2AgCuCl6", "space_group": "C2/m", "property": "relaxed structure and formation energy", "method": {"name": "r²SCAN+rVV10", "program": "dft"}, "notes": ["A learned potential took the relaxation's first steps, and DFT finished it. No distortion of lower symmetry was looked for, except any that an order of spins or orbitals brings, so the crystal may be unstable against one.", "The hull is built from a list of measured and predicted phases of these elements, in the same method. Most of those were relaxed by a learned potential and then loosely by DFT, which in a few left the potential's cell as it was.", "In our tests the cohesive energies of 22 transition metals missed by 0.4 eV per atom on average, and a compound carries its elements' errors in proportion.", "The states at the Fermi level are averaged over about 0.1 eV.", "A label such as Cl1 counts that element's sites, in the structure's order.", "The formation energy is relative to bcc K, fcc Ag, fcc Cu and Cl₂ molecules.", "Our list of phases has no other structure of this formula, so none was compared.", "r²SCAN binds monovalent Cu in halides too weakly against divalent Cu and the metal, by 0.3 to 0.5 eV for each Cu atom in our tests against measurement. So it makes the real CuCl, CuBr and CuI unstable, and halides with less Cu too stable.", "By the formula's charges, there are holes on its Cu, its Ag or its anions, which r²SCAN+rVV10 may spread too far. So the real crystal may have moments or a gap, as most other salts with such holes do in our calculations."], "structure": {"cell": {"a": 9.703, "b": 9.835, "c": 6.858, "beta": 134.07}, "sites": [["K", "4g", 0, 0.251, 0], ["Ag", "2c", 0, 0, 0.5], ["Cu", "2d", 0, 0.5, 0.5], ["Cl", "4h", 0, 0.2646, 0.5], ["Cl", "4i", 0.2175, 0, 0.9947], ["Cl", "4i", 0.2938, 0, 0.5595]], "relaxed_in": "r²SCAN+rVV10", "before_relaxation": {"source": "a calculated one from the Alexandria database", "space_group": "C2/m", "cell": {"a": 9.893, "b": 9.98, "c": 7.04, "beta": 130.91}, "sites": [["K", "4g", 0, 0.2534, 0], ["Ag", "2c", 0, 0, 0.5], ["Cu", "2d", 0, 0.5, 0.5], ["Cl", "4h", 0, 0.273, 0.5], ["Cl", "4i", 0.1868, 0, 0.9539], ["Cl", "4i", 0.3154, 0, 0.5818]]}}, "values": {"formation_energy_eV_per_atom": -1.372, "energy_above_hull_meV_per_atom": 4, "cohesive_energy_eV_per_atom": 3.07, "band_gap_eV": 0.0, "states_at_fermi_level_per_eV_per_atom": 0.21, "unenhanced_sommerfeld_coefficient_mJ_per_K2_per_mol_of_atoms": 0.49, "density_g_per_cm3": 3.27, "volume_Å3_per_atom": 23.51, "magnetic_order": "none", "list_of_orders": [{"order": "spins opposed in all of the Cu–Cu pairs at 6.86 Å and none at 6.90 Å (0.3 μB on Cu)", "energy_meV_per_magnetic_atom": -25}, {"order": "spins opposed in none of the Cu–Cu pairs at 6.86 Å and all at 6.90 Å (0.2 μB on Cu)", "energy_meV_per_magnetic_atom": -7.7}, {"order": "spins opposed in all of the Cu–Cu pairs at 6.86 Å and all at 6.90 Å (0.2 μB on Cu)", "energy_meV_per_magnetic_atom": -6.8}, {"order": "no moments", "energy_meV_per_magnetic_atom": 0}], "dimensions_of_bonding": 3, "is_polar": false, "nearest_neighbours_Å": {"Cu–Cl": 2.3, "Ag–Cl": 2.45, "K–Cl": 3.26}, "neighbours": {"K": "12 Cl at 3.26 to 3.71 Å [KCl₁₂ cuboctahedron]", "Ag": "6 Cl (2 at 2.45, 2 at 2.58 and 2 at 2.60 Å) [AgCl₆ octahedron]", "Cu": "6 Cl (2 at 2.30, 2 at 2.32 and 2 at 2.51 Å) [CuCl₆ octahedron]", "Cl1": "1 Cu at 2.32 Å, 1 Ag at 2.60 Å (Cu–Cl–Ag 180°) and 4 K (2 at 3.43 and 2 at 3.49 Å)", "Cl2": "1 Ag at 2.45 Å, 1 Cu at 2.51 Å (Ag–Cl–Cu 167°) and 4 K (2 at 3.26 and 2 at 3.66 Å)", "Cl3": "1 Cu at 2.30 Å, 1 Ag at 2.58 Å (Cu–Cl–Ag 166°) and 4 K (2 at 3.27 and 2 at 3.71 Å)"}, "lowest_mixture_of_other_formulas": [{"formula": "KCuCl3", "space_group": "P2_1/c", "share_of_atoms": 0.5, "formation_energy_eV_per_atom": -1.425, "structure_is_from": "the Materials Project"}, {"formula": "KAgCl3", "space_group": "Pnma", "share_of_atoms": 0.5, "formation_energy_eV_per_atom": -1.326, "structure_is_from": "Alexandria"}], "energy_above_that_mixture_meV_per_atom": 4}, "notes_on_the_results": {"notes": ["Through its 6 Cl, Ag shares corners with 6 Cu. Through its 6 Cl, Cu shares corners with 6 Ag. That count leaves out K.", "This is the lowest state found from eight collinear starts. The list's distances and energies, per Cu, are from rougher runs with fewer k-points, on the structure relaxed from parallel spins. With the two compared states relaxed and with the full k-points, the lowest of them no longer lies lower.", "Its electrons could fill whole bands, but these overlap the next by at least 0.91 eV."], "on_the_method": {"known_error": "On compounds with a large volume per atom in our tests, it missed measured formation enthalpies by 0.06 eV per atom and volumes by 1.7% on average. Its competing phases and elements may have used any of our builds. Put on one zero, their energies agreed within 0.13 meV per atom in nine of ten, but about one magnetic run in fifty ended in another state."}}, "run_times": {"relaxation_and_ground_state": ["The learned potential PET-MAD, first guess at the structure, which DFT may not use (10 atoms): 16 s on 4 vCPUs (AMD EPYC).", "r²SCAN+rVV10 single point, 11 runs (10 atoms): from 12 s (75 k-points, light settings) to 31 s (48 k-points, spin-polarised) on 4 vCPUs (Intel Xeon), summing to 3.3 min.", "r²SCAN+rVV10 single point, 12 runs (20 atoms, spin-polarised): from 12 s (36 k-points, light settings) to 49 s (196 k-points) on 16 vCPUs (Intel Xeon), summing to 4.2 min.", "r²SCAN+rVV10 relaxation, 6 runs: from 11 s (10 atoms, 180 k-points, 6 steps) to 44 s (20 atoms, 96 k-points, spin-polarised, 5 steps) on 16 vCPUs, summing to 2.6 min.", "r²SCAN+rVV10 single point, 3 runs (20 atoms, 192 k-points, spin-polarised): 7.5 to 9.1 min each on 16 vCPUs (Intel Xeon), summing to 24 min.", "r²SCAN+rVV10 relaxation, 2 runs (20 atoms, 96 k-points, spin-polarised, 6 steps): 13 to 15 min each on 32 vCPUs (Intel Xeon).", "r²SCAN+rVV10 single point with band energies (10 atoms, 192 k-points, bands at 282 k-points): 17 s on 16 vCPUs (Intel Xeon).", "Together these used 24 vCPU-hours."]}}